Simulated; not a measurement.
{"formula": "Al4CO4", "space_group": "Cmc2_1", "property": "self-trapping of a carrier as a small polaron", "of": {"carrier": "electron"}, "method": {"name": "r²SCAN supercell at one k-point, searched from several distortions in PBEsol, with the carrier's self-interaction avoided by taking its energy from an orbital of the distorted, neutral cell and its forces from a run with a twentieth of it, and corrected for the cell's size", "program": "VASP 6.6.1, with our DFT code for the permittivities, and pydefect 0.10.1 for the correction", "known_error": "In 34 cases in oxides and halides, of which only three were free holes, it agreed with measurement on whether a carrier traps itself."}, "notes": ["A starting distortion around a single atom was calculated for Al, and for no other element.", "Only a few of the crystal's bonds and sites were distorted, so a trap elsewhere isn't ruled out.", "The remaining notes are on the crystal's structure and ground state.", "The gap in r²SCAN is typically 20 to 30% too narrow, by our tests."], "structure": {"cell": {"a": 5.738, "b": 8.539, "c": 9.095}, "sites": [["Al", "4a", 0, 0.0619, 0], ["Al", "4a", 0, 0.3986, 0.0804], ["Al", "8b", 0.2288, 0.3359, 0.7904], ["C", "4a", 0, 0.1952, 0.1747], ["O", "4a", 0, 0.1952, 0.8448], ["O", "4a", 0, 0.4418, 0.7008], ["O", "8b", 0.2449, 0.0652, 0.4661]], "relaxed_in": "r²SCAN", "starting_structure": "a measured one from the Crystallography Open Database"}, "values": {"trapping_energy_eV": 0.0}, "ground_state": {"method": "r²SCAN", "program": "our DFT code", "energy_above_hull_meV_per_atom": 0, "magnetic_order": "none"}, "notes_on_the_results": {"notes": ["The supercell has 72 atoms, and its images lie 10.3 Å apart. In that cell, at one mean-value k-point, away from Γ, VASP relaxed four starting distortions with PBEsol, in which none bound the electron, and then the likeliest of them with r²SCAN. In r²SCAN, at that k-point, the undistorted cell's lowest empty orbital is 44% on O, 34% on C and 22% on Al, counting only what lies within spheres about the atoms, which would miss much of it if it is s-like.", "No self-trapped electron was found. Held on and around one C (one with 4 Al neighbours), it costs 0.62 eV more than a free electron at the conduction-band bottom, and is on the verge of spreading out. So the trapping energy is given as 0. A large polaron, wider than the cell, isn't ruled out."]}, "run_times": {"this_property": ["Our DFT code, r²SCAN single point (18 atoms, 48 k-points): 21 s on 4 vCPUs (Intel Xeon).", "Our DFT code, r²SCAN DFPT Γ-point phonons, permittivity and Born charges with their ground state (18 atoms, 48 k-points, further k-points of its own for the field's response): 18 s on 16 vCPUs (AMD EPYC).", "pydefect, finite-size charge corrections: 3 s on 4 vCPUs (AMD EPYC)."]}}